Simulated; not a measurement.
{"formula": "MgICl", "space_group": "C2/m", "property": "relaxed structure and formation energy", "method": {"name": "r²SCAN+rVV10", "program": "dft", "known_error": "On layered crystals in our tests, it missed measured formation enthalpies by 0.08 eV per atom and volumes by 1.9% on average. Its competing phases and elements may have used any of our builds. Put on one zero, their energies agreed within 0.13 meV per atom in nine of ten, but about one magnetic run in fifty ended in another state."}, "notes": ["A learned potential took the relaxation's first steps, and DFT finished it. No distortion of lower symmetry was looked for, except any that an order of spins or orbitals brings, so the crystal may be unstable against one.", "The values with spin–orbit coupling rest on a further run, with no atom moved. All the others leave it out.", "The hull is built from a list of measured and predicted phases of these elements, in the same method. Most of those were relaxed by a learned potential and then loosely by DFT, which in a few left the potential's cell as it was.", "The formation energy is relative to hcp Mg, solid I₂ and Cl₂ molecules.", "Our list of phases has no other structure of this formula, so none was compared.", "The gap of a halide in r²SCAN+rVV10 is typically 25 to 35% too narrow, by our tests.", "With spin–orbit coupling a gap in r²SCAN+rVV10 is usually too narrow, so it needn't be nearer the real one than the gap without."], "values": {"formation_energy_eV_per_atom": -1.704, "energy_above_hull_meV_per_atom": 21, "cohesive_energy_eV_per_atom": 3.23, "band_gap_eV": 4.4, "gap_is_direct": false, "least_direct_gap_eV": 4.42, "density_g_per_cm3": 3.65, "volume_Å3_per_atom": 28.35, "magnetic_order": "none", "formation_energy_with_spin_orbit_eV_per_atom": -1.695, "band_gap_with_spin_orbit_eV": 4.28, "least_direct_gap_with_spin_orbit_eV": 4.28, "dimensions_of_bonding": 2, "is_polar": false, "nearest_neighbours_Å": {"Mg–Cl": 2.49, "Mg–I": 2.88}, "neighbours": {"Mg": "3 Cl (1 at 2.49 and 2 at 2.55 Å) and 3 I (1 at 2.88 and 2 at 2.91 Å) [MgCl₃I₃ octahedron, angles 85 to 101°]", "I": "3 Mg (1 at 2.88 and 2 at 2.91 Å)", "Cl": "3 Mg (1 at 2.49 and 2 at 2.55 Å)"}, "shortest_distances_of_other_pairs_Å": {"Mg–Mg": 3.71}, "lowest_mixture_of_other_formulas": [{"formula": "MgCl2", "space_group": "R-3m", "share_of_atoms": 0.5, "formation_energy_eV_per_atom": -2.229, "structure_is_from": "the Materials Project"}, {"formula": "MgI2", "space_group": "P-3m1", "share_of_atoms": 0.5, "formation_energy_eV_per_atom": -1.223, "structure_is_from": "the Materials Project"}], "energy_above_that_mixture_meV_per_atom": 21}, "structure": {"cell": {"a": 13.783, "b": 3.945, "c": 6.65, "beta": 109.84}, "sites": [["Mg", "4i", 0.2505, 0, 0.2364], ["I", "4i", 0.3852, 0, 0.6761], ["Cl", "4i", 0.1518, 0, 0.8451]], "relaxed_in": "r²SCAN+rVV10", "before_relaxation": {"source": "a calculated one from the Alexandria database", "space_group": "C2/m", "cell": {"a": 15.265, "b": 3.986, "c": 6.755, "beta": 107.93}, "sites": [["Mg", "4i", 0.2503, 0, 0.2358], ["I", "4i", 0.3708, 0, 0.6644], ["Cl", "4i", 0.1616, 0, 0.8535]]}}, "notes_on_the_results": {"notes": ["Through its 3 I and 3 Cl, Mg shares edges with 6 Mg.", "The strongest bonds, judged by their lengths, form layers, and the shortest contact between those is I–Cl at 3.98 Å.", "No moments survive from a start with parallel spins.", "The band gap is indirect, from the zone-boundary point k = (1, 0, 0) to Γ. The least direct gap lies at the zone-boundary point k = (1, 0, 0). Here k is in the reciprocal axes of the conventional cell."]}, "run_times": {"relaxation_and_ground_state": ["The learned potential PET-MAD, first guess at the structure, which DFT may not use (6 atoms): 12 s on 4 vCPUs (AMD EPYC).", "r²SCAN+rVV10 single point, 2 runs (6 atoms): 6 s (36 k-points) and 7 s (60 k-points, spin-polarised) on 4 vCPUs (Intel Xeon).", "r²SCAN+rVV10 relaxation (6 atoms, 60 k-points, 6 steps): 15 s on 4 vCPUs (Intel Xeon).", "r²SCAN+rVV10 relaxation (6 atoms, 240 k-points, 2 steps): 11 s on 16 vCPUs (Intel Xeon).", "r²SCAN+rVV10 single point with band energies, 3 runs (6 atoms, 60 k-points): from 9 s (bands at 10 k-points) to 18 s (bands at 132 k-points) on 4 vCPUs (Intel Xeon), summing to 39 s.", "r²SCAN+rVV10+SOC single point with band energies, 2 runs (6 atoms, 36 k-points): 5 s (with a search for the band edges over many further k-points) and 7 s (bands at 11 k-points) on 16 vCPUs.", "Together these used 11 vCPU-minutes."]}}